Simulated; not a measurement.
{"material": "amorphous Si₇₆N₂₄ at 2.488 g/cm³", "family": "covalent amorphous films", "design": {"base": "Si", "second": "N", "second_percent": 24, "third": null, "third_percent": 0, "fourth": null, "fourth_percent": 0, "packing": 98}, "nominal_atomic_percent": {"N": 24.0, "Si": 76.0}, "method": "One cell of this glass, which learned potentials quenched from the melt and DFT then relaxed. One cell's values scatter about the glass's. Springs hindered gas molecules from forming while it was hot, and where there is Si they also hinder any O from bonding to C or H. The density is an input. So fast a quench leaves far more dangling bonds than a real film has, and the composition may really crystallise or unmix. VASP then calculated the cells in r²SCAN+rVV10 at one k-point, without spin. A learned potential proposes how the ions follow a strain or a field, and directions in which it slides are pinned. That can leave one cell's modulus a fifth too high. The moduli are Voigt's averages, an upper bound. Neighbours are counted within 0.4 Å of the sum of their covalent radii but not across four-membered rings, and their means are over the atoms other than hydrogen. The mean bond length averages each kind of bond's median, and leaves out bonds to hydrogen. The formation energy is from the elements' crystals and molecules, with no correction. The electrons' responses are plain r²SCAN's. The spectrum is of independent electrons on a finer mesh, with the empty bands raised by HSE06's shift. The index is at 633 nm, from ε∞ in a finite field, with that spectrum's dispersion.", "check_against_measurements": {"summary": "Against measurements on deposited films, at their measured densities, this method's mean error, and its root-mean-square error in a change, were: Young's modulus 15% high and 31% (9 cases, and 4 with no value); index 31% high and 76% (10 cases, and 7 with no value); dielectric constant κ 4% low and 23% (13 cases, and 1 with no value). Over amorphous materials of all sorts, they were 1% high and 2% for 50 bond lengths, and 1% high and 13% for 53 coordination numbers. The index did no better than predicting no change. No formation energy or thermal conductivity was compared.", "properties": {"Young's modulus": {"bar": "missed, with an error in a change of 31%, against a bar of 22% and 143% for predicting no change", "least_change_taken_as_resolved": "37%"}, "dielectric constant κ": {"bar": "missed, with an error in a change of 23%, against a bar of 15% and 40% for predicting no change", "least_change_taken_as_resolved": "27%"}, "mean bond length": {"bar": "missed, with an error in a change of 2.7% among films, against a bar of 2% and 22% for predicting no change", "least_change_taken_as_resolved": "4%"}, "mean coordination number": {"bar": "missed, with an error in a change of 13% (15% among films), against a bar of 10% and 69% for predicting no change", "least_change_taken_as_resolved": "17%"}}, "failed": {"refractive index": "an error in a change of 76%, against a bar of 3.5% and 18% for predicting no change"}}, "atoms_in_the_cell": {"N": 24, "Si": 76}, "density_g_per_cm3": 2.488, "youngs_modulus_gpa": 143.617, "mean_coordination": 3.76, "mean_bond_length_angstrom": 2.128, "formation_energy_ev_per_atom": -0.258, "pressure_gpa": -1.011, "bulk_modulus_gpa": 99.739, "shear_modulus_gpa": 56.99, "hse06_gap_between_levels_at_gamma_ev": 0.513, "failures": ["It gave no response to a field. Its ε∞ was very uneven or far too large, as a level in the gap can make it, and is left out."], "structure_from_the_learned_potential": {"cubic_cell_side_angstrom": 11.814, "positions_angstrom": {"N": [[10.449, 10.308, 6.299], [4.811, 10.32, 3.371], [3.279, 8.309, 4.823], [9.137, 6.366, 2.501], [7.769, 10.218, 6.136], [7.67, 5.999, 4.812], [4.874, 6.04, 5.615], [3.082, 5.733, 3.568], [9.094, 0.722, 4.928], [1.839, 10.58, 3.972], [6.599, 0.18, 1.593], [6.237, 8.412, 4.682], [10.925, 2.886, 4.295], [6.892, 7.573, 7.091], [10.674, 10.563, 3.618], [4.882, 7.557, 2.487], [8.217, 3.35, 3.708], [9.201, 8.32, 4.663], [0.265, 8.362, 4.966], [10.747, 5.909, 4.693], [1.529, 9.93, 6.704], [7.79, 10.396, 3.404], [1.772, 6.187, 5.988], [5.87, 4.833, 2.763]], "Si": [[9.041, 11.41, 6.372], [10.634, 2.438, 8.496], [1.875, 9.007, 9.706], [0.31, 1.704, 4.888], [2.034, 4.73, 7.022], [6.407, 4.783, 11.105], [6.533, 1.924, 8.447], [7.669, 10.192, 9.374], [6.387, 6.95, 5.573], [3.55, 5.277, 8.767], [8.285, 0.713, 1.433], [5.947, 2.574, 10.619], [5.42, 10.474, 10.036], [6.98, 4.537, 4.115], [5.452, 4.259, 5.765], [9.291, 2.508, 4.847], [2.667, 10.672, 0.89], [10.021, 8.656, 0.322], [11.587, 5.956, 9.984], [9.505, 8.79, 9.873], [0.002, 10.668, 7.285], [0.372, 11.494, 3.48], [1.798, 9.274, 5.119], [4.458, 5.855, 2.47], [7.722, 9.299, 4.697], [0.104, 6.771, 5.708], [7.091, 6.371, 8.347], [6.916, 9.322, 7.366], [2.29, 3.04, 1.801], [2.876, 8.606, 11.749], [4.914, 10.479, 7.69], [0.617, 11.724, 1.142], [6.991, 4.088, 7.562], [8.329, 7.274, 1.224], [3.817, 3.607, 10.388], [10.567, 5.736, 7.448], [9.19, 6.646, 4.207], [0.324, 1.145, 7.221], [9.242, 3.716, 6.963], [1.972, 6.497, 0.057], [3.865, 1.585, 2.896], [2.661, 10.305, 7.978], [9.156, 11.503, 3.428], [1.885, 6.715, 9.501], [11.539, 6.827, 0.4], [4.337, 2.24, 5.198], [8.19, 2.943, 1.966], [3.274, 11.116, 3.035], [5.344, 6.432, 9.828], [11.544, 9.879, 9.508], [9.221, 6.608, 9.22], [10.615, 9.325, 4.864], [2.611, 1.626, 10.373], [10.85, 10.773, 11.575], [10.68, 2.376, 10.89], [0.939, 1.957, 0.15], [9.247, 0.555, 11.059], [6.129, 8.299, 1.394], [9.588, 3.92, 0.386], [8.448, 0.467, 8.621], [5.403, 1.375, 1.083], [6.132, 3.802, 1.378], [6.345, 10.499, 2.43], [4.704, 0.982, 7.21], [4.098, 0.137, 11.377], [8.487, 5.693, 11.259], [11.384, 4.536, 3.78], [3.249, 6.571, 5.078], [10.481, 5.397, 1.864], [3.405, 4.736, 0.64], [5.084, 8.404, 11.078], [1.902, 4.423, 3.614], [4.725, 8.667, 3.856], [2.202, 3.003, 5.394], [2.478, 0.863, 8.195], [0.292, 4.275, 8.517]]}}, "structure_relaxed_by_dft": {"cubic_cell_side_angstrom": 11.814, "positions_angstrom": {"N": [[10.44, 10.302, 6.296], [4.802, 10.329, 3.381], [3.271, 8.308, 4.824], [9.117, 6.321, 2.489], [7.767, 10.21, 6.147], [7.658, 6.014, 4.785], [4.871, 6.021, 5.6], [3.075, 5.749, 3.558], [9.086, 0.728, 4.943], [1.82, 10.574, 3.977], [6.599, 0.184, 1.593], [6.223, 8.414, 4.682], [10.919, 2.901, 4.306], [6.882, 7.575, 7.085], [10.661, 10.578, 3.618], [4.889, 7.563, 2.479], [8.214, 3.35, 3.698], [9.187, 8.328, 4.636], [0.253, 8.366, 4.969], [10.742, 5.925, 4.684], [1.517, 9.907, 6.721], [7.766, 10.417, 3.422], [1.759, 6.197, 6.003], [5.886, 4.853, 2.733]], "Si": [[9.037, 11.404, 6.38], [10.646, 2.429, 8.459], [1.871, 8.985, 9.733], [0.318, 1.725, 4.89], [2.039, 4.744, 7.037], [6.408, 4.757, 11.078], [6.547, 1.947, 8.375], [7.701, 10.203, 9.372], [6.383, 6.949, 5.561], [3.545, 5.29, 8.788], [8.284, 0.728, 1.439], [6.004, 2.547, 10.566], [5.442, 10.496, 10.039], [6.977, 4.547, 4.09], [5.446, 4.252, 5.745], [9.28, 2.516, 4.848], [2.666, 10.684, 0.899], [10.053, 8.652, 0.366], [11.569, 5.911, 10.004], [9.511, 8.792, 9.911], [11.807, 10.657, 7.288], [0.365, 11.508, 3.502], [1.788, 9.274, 5.128], [4.458, 5.858, 2.461], [7.705, 9.301, 4.697], [0.088, 6.784, 5.717], [7.084, 6.372, 8.342], [6.901, 9.32, 7.377], [2.31, 3.03, 1.81], [2.889, 8.623, 11.776], [4.898, 10.481, 7.686], [0.611, 11.73, 1.146], [6.983, 4.097, 7.526], [8.34, 7.259, 1.216], [3.851, 3.577, 10.358], [10.583, 5.702, 7.463], [9.179, 6.652, 4.186], [0.327, 1.12, 7.2], [9.228, 3.696, 6.949], [2.0, 6.498, 0.101], [3.853, 1.572, 2.936], [2.648, 10.287, 8.002], [9.139, 11.517, 3.427], [1.867, 6.701, 9.542], [11.559, 6.814, 0.399], [4.299, 2.25, 5.203], [8.191, 2.956, 1.947], [3.263, 11.126, 3.053], [5.348, 6.436, 9.846], [11.55, 9.876, 9.51], [9.217, 6.623, 9.218], [10.605, 9.327, 4.855], [2.619, 1.619, 10.366], [10.857, 10.768, 11.576], [10.722, 2.374, 10.872], [0.965, 1.961, 0.158], [9.263, 0.569, 11.086], [6.138, 8.302, 1.396], [9.612, 3.911, 0.368], [8.455, 0.501, 8.61], [5.383, 1.4, 1.119], [6.104, 3.766, 1.358], [6.327, 10.511, 2.434], [4.703, 0.986, 7.207], [4.108, 0.143, 11.392], [8.483, 5.661, 11.234], [11.389, 4.54, 3.772], [3.241, 6.572, 5.079], [10.491, 5.379, 1.848], [3.455, 4.708, 0.619], [5.088, 8.426, 11.074], [1.908, 4.428, 3.599], [4.717, 8.672, 3.853], [2.18, 3.044, 5.403], [2.484, 0.844, 8.194], [0.306, 4.246, 8.543]]}}, "run_times": ["melt and quenches on learned NEPs in LAMMPS, and an anneal on PET-MAD-S 1.6, 6 runs (100 atoms): 3,319 to 3,572 s each on 4 vCPUs (AMD EPYC).", "r²SCAN+rVV10 relaxation in VASP, 6 runs (100 atoms): 336 to 783 s each on 16 vCPUs (AMD EPYC).", "r²SCAN response to a field in VASP, 3 runs (100 atoms): 1,902 to 2,656 s each on 16 vCPUs (AMD EPYC).", "r²SCAN+rVV10 force constants in VASP, 3 runs (100 atoms): 447 to 1,219 s each on 16 vCPUs (AMD EPYC, Intel Xeon).", "r²SCAN+rVV10 elastic constants in VASP, 6 runs (100 atoms): 656 to 1,565 s each on 16 vCPUs (AMD EPYC, Intel Xeon).", "HSE06 levels in VASP, 4 runs (100 atoms): 125 to 144 s each on 16 vCPUs (AMD EPYC).", "r²SCAN optical spectrum in VASP, 4 runs (100 atoms): 638 to 807 s each on 16 vCPUs (AMD EPYC, Intel Xeon).", "r²SCAN response to a field in VASP, with no result: 138 s on 16 vCPUs (AMD EPYC)."]}